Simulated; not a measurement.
{"series": "an adatom's exchange into the top layer, as the strain changes (dopant: Ga; crystal: Si; face: (001)-2×1; cover: none)", "what_changes": "the strain", "about": "These values are gathered from the members' own records, and the series may have further members that aren't given here. A pair of members is compared in the methods that have both. The methods disagree on it if two put it in opposite orders, each by more than any stated margin, and it's otherwise too close to tell if one is within that margin. Signs are counted likewise. A percentage is null where the mean size is within the margin. Agreement between methods doesn't show that they're right.", "quantities": [{"quantity": "the barrier from the lowest earlier minimum on the surface to the saddle, in eV", "methods_and_checks": ["Plane-wave PAW DFT on slabs in the DFT code, with no zero-point terms. A learned potential proposed the structures, r²SCAN+rVV10 converged them, and any other method is a single point on those. This sort of step hasn't been checked against measurements. Where 17 of our saddles' energies from the gas were set against experiments, mostly for small molecules on silicon and metals, r²SCAN+rVV10 was off by 0.38 eV on average (70% of their mean size), and too low in 16. On the same structures the error was 0.30 eV (55%) in rev-vdW-DF2, 0.28 eV (51%) in RPBE. RPBE has no dispersion term, so can put a state that dispersion binds, as it does a large adsorbed molecule, far too high. The methods' agreement is therefore also counted without it."], "members": [{"member": "strained by −3.0% in its plane", "note": "Its own record lists a doubt. In one of its states a bare dimer is flat, and the methods disagree on what that costs. ", "r²SCAN+rVV10": 1.31, "HSE06-D3(BJ)": 1.24, "rev-vdW-DF2": 1.19, "RPBE": 1.31}, {"member": "strained by −1.5% in its plane", "note": "Its own record lists a doubt. In one of its states a bare dimer is flat, and the methods disagree on what that costs. ", "r²SCAN+rVV10": 1.31, "HSE06-D3(BJ)": 1.23, "rev-vdW-DF2": 1.2, "RPBE": 1.35}, {"member": "none", "note": "Its own record lists a doubt. In one of its states a bare dimer is flat, and the methods disagree on what that costs. ", "r²SCAN+rVV10": 1.35, "HSE06-D3(BJ)": 1.3, "rev-vdW-DF2": 1.38, "RPBE": 1.53}, {"member": "strained by +1.5% in its plane", "note": "Its own record lists a doubt. In one of its states a bare dimer is flat, and the methods disagree on what that costs. ", "r²SCAN+rVV10": 1.29, "HSE06-D3(BJ)": 1.42, "rev-vdW-DF2": 1.35, "RPBE": 1.47}, {"member": "strained by +3.0% in its plane", "note": "Its own record lists a doubt. In one of its states a bare dimer is flat, and the methods disagree on what that costs. ", "r²SCAN+rVV10": 1.48, "HSE06-D3(BJ)": 1.5, "rev-vdW-DF2": 1.47, "RPBE": 1.51}], "agreement": {"margin": 0.03, "all methods but RPBE": {"on_each_member's_sign": {"agree": 5, "disagree": 0}, "on_each_pair's_order": {"agree": 6, "disagree": 1, "too_close_to_tell": 3}}, "all methods": {"on_each_member's_sign": {"agree": 5, "disagree": 0}, "on_each_pair's_order": {"agree": 5, "disagree": 1, "too_close_to_tell": 4}}, "HSE06-D3(BJ) against r²SCAN+rVV10": {"on_each_member's_sign": {"agree": 5, "disagree": 0}, "on_each_pair's_order": {"agree": 6, "disagree": 1, "too_close_to_tell": 3}, "mean_difference": -0.01, "mean_absolute_difference_as_percent_of_the_mean_size": 5.2, "mean_absolute_difference_in_changes_between_members_as_percent_of_their_mean_size": 121.4}, "rev-vdW-DF2 against r²SCAN+rVV10": {"on_each_member's_sign": {"agree": 5, "disagree": 0}, "on_each_pair's_order": {"agree": 6, "disagree": 0, "too_close_to_tell": 4}, "mean_difference": -0.03, "mean_absolute_difference_as_percent_of_the_mean_size": 4.9, "mean_absolute_difference_in_changes_between_members_as_percent_of_their_mean_size": 119.0}, "RPBE against r²SCAN+rVV10": {"on_each_member's_sign": {"agree": 5, "disagree": 0}, "on_each_pair's_order": {"agree": 6, "disagree": 0, "too_close_to_tell": 4}, "mean_difference": 0.086, "mean_absolute_difference_as_percent_of_the_mean_size": 6.4, "mean_absolute_difference_in_changes_between_members_as_percent_of_their_mean_size": 121.4}}}, {"quantity": "the largest rise on the whole way from the reactants to the products, any desorption included, in eV", "methods_and_checks": ["Plane-wave PAW DFT on slabs in the DFT code, with no zero-point terms. A learned potential proposed the structures, r²SCAN+rVV10 converged them, and any other method is a single point on those. This sort of step hasn't been checked against measurements. Where 17 of our saddles' energies from the gas were set against experiments, mostly for small molecules on silicon and metals, r²SCAN+rVV10 was off by 0.38 eV on average (70% of their mean size), and too low in 16. On the same structures the error was 0.30 eV (55%) in rev-vdW-DF2, 0.28 eV (51%) in RPBE. RPBE has no dispersion term, so can put a state that dispersion binds, as it does a large adsorbed molecule, far too high. The methods' agreement is therefore also counted without it."], "members": [{"member": "strained by −3.0% in its plane", "note": "Its own record lists a doubt. In one of its states a bare dimer is flat, and the methods disagree on what that costs. ", "r²SCAN+rVV10": 1.31, "HSE06-D3(BJ)": 1.24, "rev-vdW-DF2": 1.19, "RPBE": 1.31}, {"member": "strained by −1.5% in its plane", "note": "Its own record lists a doubt. In one of its states a bare dimer is flat, and the methods disagree on what that costs. ", "r²SCAN+rVV10": 1.31, "HSE06-D3(BJ)": 1.23, "rev-vdW-DF2": 1.2, "RPBE": 1.35}, {"member": "none", "note": "Its own record lists a doubt. In one of its states a bare dimer is flat, and the methods disagree on what that costs. ", "r²SCAN+rVV10": 1.35, "HSE06-D3(BJ)": 1.3, "rev-vdW-DF2": 1.38, "RPBE": 1.53}, {"member": "strained by +1.5% in its plane", "note": "Its own record lists a doubt. In one of its states a bare dimer is flat, and the methods disagree on what that costs. ", "r²SCAN+rVV10": 1.29, "HSE06-D3(BJ)": 1.42, "rev-vdW-DF2": 1.35, "RPBE": 1.47}, {"member": "strained by +3.0% in its plane", "note": "Its own record lists a doubt. In one of its states a bare dimer is flat, and the methods disagree on what that costs. ", "r²SCAN+rVV10": 1.48, "HSE06-D3(BJ)": 1.5, "rev-vdW-DF2": 1.47, "RPBE": 1.51}], "agreement": {"margin": 0.03, "all methods but RPBE": {"on_each_member's_sign": {"agree": 5, "disagree": 0}, "on_each_pair's_order": {"agree": 6, "disagree": 1, "too_close_to_tell": 3}}, "all methods": {"on_each_member's_sign": {"agree": 5, "disagree": 0}, "on_each_pair's_order": {"agree": 5, "disagree": 1, "too_close_to_tell": 4}}, "HSE06-D3(BJ) against r²SCAN+rVV10": {"on_each_member's_sign": {"agree": 5, "disagree": 0}, "on_each_pair's_order": {"agree": 6, "disagree": 1, "too_close_to_tell": 3}, "mean_difference": -0.01, "mean_absolute_difference_as_percent_of_the_mean_size": 5.2, "mean_absolute_difference_in_changes_between_members_as_percent_of_their_mean_size": 121.4}, "rev-vdW-DF2 against r²SCAN+rVV10": {"on_each_member's_sign": {"agree": 5, "disagree": 0}, "on_each_pair's_order": {"agree": 6, "disagree": 0, "too_close_to_tell": 4}, "mean_difference": -0.03, "mean_absolute_difference_as_percent_of_the_mean_size": 4.9, "mean_absolute_difference_in_changes_between_members_as_percent_of_their_mean_size": 119.0}, "RPBE against r²SCAN+rVV10": {"on_each_member's_sign": {"agree": 5, "disagree": 0}, "on_each_pair's_order": {"agree": 6, "disagree": 0, "too_close_to_tell": 4}, "mean_difference": 0.086, "mean_absolute_difference_as_percent_of_the_mean_size": 6.4, "mean_absolute_difference_in_changes_between_members_as_percent_of_their_mean_size": 121.4}}}, {"quantity": "the reaction energy, in eV", "methods_and_checks": ["Plane-wave PAW DFT on slabs in the DFT code, with no zero-point terms. A learned potential proposed the structures, r²SCAN+rVV10 converged them, and any other method is a single point on those. This sort of step hasn't been checked against measurements. Where 17 of our saddles' energies from the gas were set against experiments, mostly for small molecules on silicon and metals, r²SCAN+rVV10 was off by 0.38 eV on average (70% of their mean size), and too low in 16. On the same structures the error was 0.30 eV (55%) in rev-vdW-DF2, 0.28 eV (51%) in RPBE. RPBE has no dispersion term, so can put a state that dispersion binds, as it does a large adsorbed molecule, far too high. The methods' agreement is therefore also counted without it."], "members": [{"member": "strained by −3.0% in its plane", "note": "Its own record lists a doubt. In one of its states a bare dimer is flat, and the methods disagree on what that costs. ", "r²SCAN+rVV10": 0.17, "HSE06-D3(BJ)": 0.23, "rev-vdW-DF2": 0.36, "RPBE": 0.43}, {"member": "strained by −1.5% in its plane", "note": "Its own record lists a doubt. In one of its states a bare dimer is flat, and the methods disagree on what that costs. ", "r²SCAN+rVV10": 0.11, "HSE06-D3(BJ)": 0.17, "rev-vdW-DF2": 0.31, "RPBE": 0.37}, {"member": "none", "note": "Its own record lists a doubt. In one of its states a bare dimer is flat, and the methods disagree on what that costs. ", "r²SCAN+rVV10": 0.05, "HSE06-D3(BJ)": 0.11, "rev-vdW-DF2": 0.25, "RPBE": 0.31}, {"member": "strained by +1.5% in its plane", "note": "Its own record lists a doubt. In one of its states a bare dimer is flat, and the methods disagree on what that costs. ", "r²SCAN+rVV10": -0.01, "HSE06-D3(BJ)": 0.05, "rev-vdW-DF2": 0.19, "RPBE": 0.23}, {"member": "strained by +3.0% in its plane", "note": "Its own record lists a doubt. In one of its states a bare dimer is flat, and the methods disagree on what that costs. The program warned of one of its states in rev-vdW-DF2.", "r²SCAN+rVV10": -0.05, "HSE06-D3(BJ)": 0.03, "rev-vdW-DF2": 0.27, "RPBE": 0.31}], "agreement": {"margin": 0.03, "all methods but RPBE": {"on_each_member's_sign": {"agree": 3, "disagree": 1, "too_close_to_tell": 1}, "on_each_pair's_order": {"agree": 8, "disagree": 1, "too_close_to_tell": 1}}, "all methods": {"on_each_member's_sign": {"agree": 3, "disagree": 1, "too_close_to_tell": 1}, "on_each_pair's_order": {"agree": 8, "disagree": 1, "too_close_to_tell": 1}}, "HSE06-D3(BJ) against r²SCAN+rVV10": {"on_each_member's_sign": {"agree": 3, "disagree": 0, "too_close_to_tell": 2}, "on_each_pair's_order": {"agree": 9, "disagree": 0, "too_close_to_tell": 1}, "mean_difference": 0.064, "mean_absolute_difference_as_percent_of_the_mean_size": 82.1, "mean_absolute_difference_in_changes_between_members_as_percent_of_their_mean_size": 7.1}, "rev-vdW-DF2 against r²SCAN+rVV10": {"on_each_member's_sign": {"agree": 3, "disagree": 1, "too_close_to_tell": 1}, "on_each_pair's_order": {"agree": 8, "disagree": 1, "too_close_to_tell": 1}, "mean_difference": 0.222, "mean_absolute_difference_as_percent_of_the_mean_size": 284.6, "mean_absolute_difference_in_changes_between_members_as_percent_of_their_mean_size": 46.4}, "RPBE against r²SCAN+rVV10": {"on_each_member's_sign": {"agree": 3, "disagree": 1, "too_close_to_tell": 1}, "on_each_pair's_order": {"agree": 8, "disagree": 1, "too_close_to_tell": 1}, "mean_difference": 0.276, "mean_absolute_difference_as_percent_of_the_mean_size": 353.8, "mean_absolute_difference_in_changes_between_members_as_percent_of_their_mean_size": 42.9}}}]}